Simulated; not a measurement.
{"formula": "C14H12CaN2O10", "space_group": "P-1", "property": "spin–orbit splittings at the band edges", "method": {"name": "r²SCAN with spin–orbit coupling", "program": "dft", "known_error": "In our tests on 11 semiconductors with no atom heavier than tellurium, r²SCAN's split-off energies were typically 5% under the measured ones (in Carrier and Wei, arXiv:cond-mat/0403409), while its gaps are usually too narrow, and its spin splittings have had only one test against measurement (Sakano et al., arXiv:1205.3005)."}, "notes": ["The bands, and so the gap, were made self-consistent with spin–orbit coupling, with no atom moved.", "The crystal has an inversion, which with time reversal keeps every level twofold, so no band's spins are split.", "Coordinates of k are in the reciprocal axes of the conventional cell.", "The remaining notes are on the crystal's structure and ground state.", "The gap in r²SCAN+rVV10 is typically 20 to 30% too narrow, by our tests."], "structure": {"cell": {"a": 7.627, "b": 10.001, "c": 10.998, "alpha": 82.48, "beta": 83.14, "gamma": 90.43}, "sites": [["Ca", "2i", 0.2419, 0.4767, 0.041], ["C", "2i", -0.0019, 0.198, 0.5816], ["C", "2i", 0.0255, 0.2455, 0.6913], ["C", "2i", 0.0691, 0.2671, 0.4678], ["C", "2i", 0.125, 0.3635, 0.6894], ["C", "2i", 0.1588, 0.406, 0.8109], ["C", "2i", 0.1688, 0.3845, 0.464], ["C", "2i", 0.1948, 0.4307, 0.5745], ["C", "2i", 0.384, 0.7201, 0.8977], ["C", "2i", 0.3824, 0.9763, 0.8407], ["C", "2i", 0.3982, 0.0428, 0.373], ["C", "2i", 0.4259, 0.0922, 0.7581], ["C", "2i", 0.4445, 0.8497, 0.819], ["C", "2i", 0.4434, 0.1575, 0.2893], ["C", "2i", 0.4641, 0.9179, 0.3501], ["O", "2i", 0.0321, 0.4485, 0.8775], ["O", "2i", 0.1017, 0.2681, 0.1413], ["O", "2i", 0.1776, 0.0874, 0.96], ["O", "2i", 0.2215, 0.6993, 0.9293], ["O", "2i", 0.2792, 0.6154, 0.6605], ["O", "2i", 0.3095, 0.3876, 0.8448], ["O", "2i", 0.3091, 0.9177, 0.0506], ["O", "2i", 0.3372, 0.5812, 0.2037], ["O", "2i", 0.3758, 0.6044, 0.4689], ["O", "2i", 0.4979, 0.6343, 0.9242], ["N", "2i", 0.2813, 0.9936, 0.9586], ["N", "2i", 0.2911, 0.5587, 0.5677], ["H", "2i", 0.0234, 0.7273, 0.8723], ["H", "2i", 0.0275, 0.8102, 0.2202], ["H", "2i", 0.0465, 0.2317, 0.3818], ["H", "2i", 0.0798, 0.8939, 0.4144], ["H", "2i", 0.1434, 0.1912, 0.1017], ["H", "2i", 0.2239, 0.4423, 0.3773], ["H", "2i", 0.2846, 0.6599, 0.2332], ["H", "2i", 0.313, 0.0515, 0.4577], ["H", "2i", 0.3793, 0.1886, 0.782], ["H", "2i", 0.3961, 0.2554, 0.3079], ["H", "2i", 0.4293, 0.8281, 0.4153], ["H", "2i", 0.4654, 0.5942, 0.1998]], "relaxed_in": "r²SCAN+rVV10", "starting_structure": "a measured one from the Crystallography Open Database"}, "values": {"r²SCAN_gap_without_the_coupling_eV": 2.7, "r²SCAN_gap_with_the_coupling_eV": 2.7, "valence_top_at": "Γ", "conduction_bottom_at": "zone-boundary point k = (0, 0, 0.5)", "valence_spin_splitting_meV": 0, "valence_spin_splitting_coefficient_α_eV_Å": 0, "conduction_spin_splitting_meV": 0, "conduction_spin_splitting_coefficient_α_eV_Å": 0}, "ground_state": {"method": "r²SCAN+rVV10", "program": "dft", "energy_above_hull_meV_per_atom": 357, "magnetic_order": "none"}, "notes_on_the_results": {"notes": ["Without the coupling, neither edge is a threefold level that lies clear of the other bands, so no split-off energy is given."]}, "run_times": {"this_property": ["r²SCAN single point, 2 runs (78 atoms): 13 s (12 k-points) and 26 s (48 k-points) on 16 vCPUs (AMD EPYC).", "r²SCAN single point with band energies, 2 runs (78 atoms, 12 k-points): 21 s (bands at 30 k-points) and 58 s (bands at 83 k-points) on 16 vCPUs (AMD EPYC).", "r²SCAN+SOC single point with band energies (78 atoms, 12 k-points, with a search for the band edges over many further k-points): 39 s on 16 vCPUs (AMD EPYC).", "Together these used 42 vCPU-minutes."]}}